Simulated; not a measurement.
{"formula": "AgZnPO4", "space_group": "P2_1/c", "property": "point defect", "of": {"defect": "Al on Zn's site"}, "method": {"name": "HSE06 supercell at one k-point, with the atoms held where r²SCAN left them after a search in PBEsol, and corrected for its size", "program": "VASP 6.6.1, with our DFT code for the band gap and the permittivities, and pydefect 0.10.1 for the correction"}, "notes": ["Charges from +1 to −1 were calculated, in a supercell of 112 atoms whose images lie 12.5 Å apart. There, at one mean-value k-point, away from Γ, VASP relaxed eleven defect structures with PBEsol, and then, with r²SCAN, the best at each charge that the defect held. A relaxation stops, often at its first step in the second functional, once it is predicted to gain under 4 meV more in the first or 8 meV in the second, and that gain is counted. One that runs out of steps may have up to 50 meV left. The size correction (after Kumagai and Oba) uses a static permittivity of 5.9 to 7.4 by axis.", "Only the nearest neighbours are listed, so longer bonds may be left out.", "The remaining notes are on the crystal's structure and ground state.", "r²SCAN puts Cu's and Ag's filled d levels too high, so such a compound's gap is typically 0.8 to 1.5 eV too narrow, and can close."], "caution": "Some of these results are doubtful; see the notes after them.", "values": {"host_band_gap_eV": 3.59, "stable_charges": [1, 0], "further_charges_may_be_stable": true, "transition_levels": [{"charges": "+1/0", "above_valence_band_eV": 3.45, "below_conduction_band_eV": 0.14, "kind": "shallow donor"}]}, "structure": {"cell": {"a": 5.119, "b": 10.447, "c": 8.871, "beta": 124.08}, "sites": [["Ag", "4e", 0.1705, 0.1058, 0.4843], ["Zn", "4e", 0.3429, 0.6579, 0.5262], ["P", "4e", 0.3853, 0.1059, 0.2066], ["O", "4e", 0.0709, 0.1221, 0.1905], ["O", "4e", 0.3509, 0.671, 0.1155], ["O", "4e", 0.351, 0.1645, 0.0377], ["O", "4e", 0.4771, 0.5371, 0.7237]], "relaxed_in": "r²SCAN", "starting_structure": "a measured one from the Crystallography Open Database"}, "ground_state": {"method": "r²SCAN", "program": "our DFT code", "energy_above_hull_meV_per_atom": 0, "magnetic_order": "none"}, "notes_on_the_results": {"notes": ["VASP then ran HSE06 on two of the defect's structures and on the perfect cell, with the atoms held. Those are the states that were stable in r²SCAN or might become so, and the hybrid hasn't tested any other charge. The valence-band top is the perfect cell's highest level, moved by r²SCAN's step from its k-point to the true top, and the gap of 3.6 eV is HSE06's by our DFT code.", "The study in r²SCAN has these doubts. At a charge of −1, but for the move of the conduction-band bottom to HSE06's, electrons are bound hardly more deeply than in the perfect crystal, if at all, and may lie on the host. So that charge isn't counted. Whether a charge more negative than +1 is stable isn't known, since that turns on an energy that this method can't give. The hybrid ran only on its structures, so a level beside a charge of −1 isn't settled here either.", "As the Fermi level rises through the gap, the defect's charge goes from +1 to 0. (+1/0) is shallow: no deeper state of its electron was found, and a hydrogen-like model with a calculated band mass of 0.48 free-electron masses binds it by roughly 0.14 eV. No negative state was found to be stable in the gap (though −1 misses by only 0.10 eV).", "Counting from the valence-band top, the study from r²SCAN's energies, in the same gap, has (+1/−1) at 3.29 eV. Not all of that study's levels are settled.", "At a charge of +1, it has 4 O at 1.76 Å, where Zn had 4 O at 1.94 Å.", "At a charge of −1 the extra electrons spread widely from each of the search's usual starting structures that settled in PBEsol, whose conduction band lies too low. So four distorted starting structures were relaxed again at a k-point where that band lies 0.79 eV higher. The lowest structure that kept those electrons localised was relaxed in r²SCAN at the usual k-point, and kept them there too.", "A shallow level's depth isn't the hybrid's own, since the model takes its mass and permittivity from the study in r²SCAN. HSE06 often makes so wide a gap too narrow, by a few tenths of an eV or, in the widest, by over 2 eV, so levels may lie further from one edge or both than is given, and one just inside the true gap may be missed.", "The remaining notes are on the crystal's structure and ground state.", "An estimate puts this formula's other structure higher. It rests on a stored DFT result in our DFT code's r²SCAN+rVV10, shifted by a fit to the scale of our DFT code's r²SCAN. Only the shift depends on a structure that a learned potential relaxed."], "on_the_method": {"known_error": "Twenty donors' levels were 0.13 eV from measured ones on average, but the eight deeper than 0.1 eV were 0.3 off and the worst 1.2."}}, "run_times": {"this_property": ["Our DFT code, r²SCAN single point (28 atoms, 36 k-points): 16 s on 4 vCPUs (Intel Xeon Platinum 8488C).", "Our DFT code, HSE06 single point with band energies (28 atoms, 45 k-points, bands at 3 k-points): 7.2 min on 16 vCPUs (Intel Xeon).", "Our DFT code, r²SCAN single point with band energies (28 atoms, 72 k-points, bands at 4 k-points): 6 s on 16 vCPUs (AMD EPYC).", "Our DFT code, r²SCAN DFPT Γ-point phonons, permittivity and Born charges with their ground state (28 atoms, 54 k-points, further k-points of its own for the field's response): 3.5 min on 16 vCPUs (AMD EPYC).", "pydefect, finite-size charge corrections, 13 runs: 2 to 4 s each on 4 vCPUs, summing to 36 s.", "Its runs, timed or not, include those on the perfect crystal, and the semilocal search for the defect's structures."]}}